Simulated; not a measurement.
{"step": "cyclo[CH(SiH3)CHCHCHCH]* → (Cp)* + SiH3*", "abbreviations": {"Cp": "cyclopentadienyl, C5H5"}, "face": "Mo₃Si(110)", "about": "Part of a network of reactions for the thermal atomic layer deposition of Mo3Si on itself. The slab was cut from the crystal at rev-vdW-DF2's lattice (a = 4.891 Å), and is 6.7 Å thick, with its lowest 44% of atoms held and Si outermost. In rev-vdW-DF2 it had the lowest surface energy of 15 endings of 5 low-index faces that aren't polar, each in its smallest cell, at chemical potentials midway between those of the film's equilibria with its two neighbouring solids. In rev-vdW-DF2's tests of this slab with Cl, CO and an adatom, a finer k-mesh than the energies' moved an energy of adsorption by up to 0.008 eV (0.5%), a wider cell (where the site was the same) by 0.005 eV (0.3%), and more held layers by 0.05 eV (3.1%), where the percentages are of those energies' mean size.", "method": "Plane-wave PAW DFT in our DFT code. rev-vdW-DF2 made the structures and vibrations, from starts that learned potentials proposed, and r²SCAN+rVV10, optB88-vdW and RPBE are single points on those structures. optB88-vdW is close kin to rev-vdW-DF2, so their agreement shows little, and RPBE has no dispersion, so it binds large fragments too weakly. A star marks what is adsorbed. Each fragment is alone in its cell on a clean face, where a film that grows is crowded and rough. Energies are electronic, with no zero-point energy unless they say so. The slab is Mo48Si24, with its lowest 32 atoms held, in a cell of 1.35 nm² by 25 Å, with a dipole correction. Its k-mesh is 2×2 shifted for structures and 3×3 shifted for energies, which are extrapolated from a Gaussian smearing of 0.2 eV. Each energy had a search for lower electronic states. rev-vdW-DF2's also tested for a magnet, and the other methods have spin only where it found one. Wavenumbers are with the slab held still, so by the reduced mass the stretch of a bond to one of its atoms is too low, by up to about half where that atom is much the lighter. Reactants and products are each at their lowest found, and apart, from runs that aren't among those timed here. For a metal complex that any cycle doses, a whole silane, H2, O2, O3 and N2O, that is only among the forms in which it lands from the gas. Free molecules and solids were relaxed in rev-vdW-DF2 too, in cells and meshes of their own, and each method has one cutoff for them and the slab. Atoms count as bonded within 1.22 times the sum of their covalent radii plus 0.1 Å, and hollows of different stacking aren't told apart.", "search": "The learned potential PET-MAD began 18 scans and 40 guesses with the bonds half made, and refined the lowest, which it also tried at 24 other places. Another learned potential climbed from 32 copies of the lowest tops. DFT tried 2 of the lowest paths, and a lower one may exist. Moves between sites and conformers are taken to be faster than the step. One calculator jumped between all these structures, which is the likely cause of any warning on its trajectory's energy.", "known_errors": ["Against 15 barriers of small molecules on Ru, Rh, Ir and NiAl, derived from measurements (three are those of functionals that match molecular beams, one of them RPBE), the mean absolute error was 0.41 eV (46% of the mean size) in rev-vdW-DF2, 0.50 (55%) in r²SCAN+rVV10, 0.35 (39%) in optB88-vdW and 0.16 (18%) in RPBE. On average rev-vdW-DF2 put the 7 from the gas 0.56 eV (77%) too low, the 5 splittings on the surface 0.29 eV (31%) too low and the 3 recombinations 0.28 eV (22%) too high. In rev-vdW-DF2, 29 differences between them of over 0.2 eV (0.87 on average) were 58% off, and 86% had the right sign. So rev-vdW-DF2 missed our pass mark (0.2 eV and 25%, with differences under 50% off and 85% right in sign). RPBE met it. Trends between faces are barely tested. No measured case had a halogen, a precursor or a large ligand, or was on Mo or a silicide.", "A random 162 steps were searched again on PET-MAD alone, about three times as hard and from another seed. In rev-vdW-DF2 its top was over 0.1 eV lower (about 14% of a typical barrier) in 24, and that much higher in 11. Only 10 of the lower ones were converged saddles that lead to the products, and those were at most 0.5 eV lower.", "As a test of the program alone, VASP made r²SCAN+rVV10 single points on the same structures for 1099 steps of smaller fragments without spin. Its barriers differed from our DFT code's by a mean 0.004 eV (0.6% of their mean size), and by at most 0.03."], "outcome": "The top is a saddle that was converged on DFT's forces, with a negative curvature along its mode. DFT relaxations from its two sides gave the structures before and after it. Those could stop at 0.05 eV/Å, so either may be a shelf and no true minimum.", "top_above_the_reactants_eV": {"rev-vdW-DF2": 0.36, "r²SCAN+rVV10": 0.35, "optB88-vdW": 0.37, "RPBE": 0.32, "range": "0.05 eV, 14% of their mean size (0.02 eV without RPBE)"}, "top_above_the_free_molecule_eV": {"rev-vdW-DF2": -1.66, "r²SCAN+rVV10": -1.81, "optB88-vdW": -1.48, "RPBE": -0.33, "range": "1.48 eV, 112% of their mean size (0.33 eV without RPBE)", "signs": "agree"}, "reaction_energy_eV": {"rev-vdW-DF2": 0.03, "r²SCAN+rVV10": -0.01, "optB88-vdW": 0.04, "RPBE": -0.09, "range": "0.13 eV, of values near zero (0.05 eV without RPBE)", "signs": "differ, but only by RPBE's"}, "rates": {"about": "By transition-state theory, at kT/h over the highest in free energy of the top and the two sides, with no tunnelling, diffusion or count of equivalent paths. Where two fragments meet, a constant is per site, and is to be multiplied by both coverages. The adsorbate's atoms vibrate harmonically on a rigid slab, with imaginary modes and those under 50 cm⁻¹ raised to that, which understates the entropy of what is loosely bound.", "°C": [200, 300, 400], "forward": {"rev-vdW-DF2_zero_point_change_to_the_top_eV": -0.03, "rev-vdW-DF2_prefactor_over_the_top_at_300_°C_per_s": "2.9e+13", "log10_rate_constant_per_s": {"rev-vdW-DF2": [9.9, 10.5, 11.0], "r²SCAN+rVV10": [10.0, 10.7, 11.2], "optB88-vdW": [9.7, 10.4, 10.9], "RPBE": [10.3, 10.9, 11.4], "range": [0.6, 0.5, 0.5], "range_without_RPBE": [0.3, 0.3, 0.3]}}, "backward": {"rev-vdW-DF2_zero_point_change_to_the_top_eV": -0.01, "rev-vdW-DF2_prefactor_over_the_top_at_300_°C_per_s": "1.6e+12", "log10_rate_constant_per_s": {"rev-vdW-DF2": [8.8, 9.4, 9.8], "r²SCAN+rVV10": [8.6, 9.2, 9.6], "optB88-vdW": [8.8, 9.4, 9.8], "RPBE": [8.0, 8.8, 9.3], "range": [0.8, 0.6, 0.5], "range_without_RPBE": [0.2, 0.2, 0.2]}}, "from_the_gas": {"about": "Of an ideal gas that is trapped at every collision, and then either leaves or takes this step, on 15 sites a nm².", "collisions_per_site_and_s_at_10_Pa": [8200.0, 7500.0, 6900.0], "log10_chance_per_collision": {"rev-vdW-DF2": [0.0, 0.0, 0.0], "r²SCAN+rVV10": [0.0, 0.0, 0.0], "optB88-vdW": [0.0, 0.0, 0.0], "RPBE": [-2.3, -2.8, -3.2], "range": [2.3, 2.8, 3.2], "range_without_RPBE": [0.0, 0.0, 0.0]}}}, "in_rev-vdW-DF2": {"apart": {"cyclo[CH(SiH3)CHCHCHCH]*": "Si to 2 Mo and 2 Si; H to 1 Mo (×2); C to 1 Mo; C to 1 Mo and 1 Si", "(Cp)*": "C to 1 Mo; C to 1 Si", "SiH3*": "Si to 2 Mo and 2 Si; H to 1 Mo (×2)"}, "along_the_path": {"before": {"eV_against_the_top_on_the_structures_mesh": -0.36, "parting_Si1–C5_Å": 1.94, "bonded": "Si to 2 Mo and 2 Si; H to 1 Mo (×2); C to 1 Mo and 1 Si; C to 1 Mo"}, "top": {"eV_against_the_top_on_the_structures_mesh": 0.0, "parting_Si1–C5_Å": 2.47, "bonded": "Si to 2 Mo and 2 Si; H to 1 Mo (×2); C to 1 Si; C to 1 Mo"}, "after": {"eV_against_the_top_on_the_structures_mesh": -0.04, "parting_Si1–C5_Å": 2.93, "bonded": "Si to 2 Mo and 1 Si; H to 1 Mo (×2); C to 1 Si; C to 1 Mo"}}, "at_the_top": {"bonds_to_the_slab_Å": {"Si1–Si(s)": [2.46, 2.83], "Si1–Mo(s)": [2.49, 2.57], "H2–Mo(s)": [1.82], "H3–Mo(s)": [1.83], "C7–Si(s)": [2.11], "C9–Mo(s)": [2.68]}, "own_bonds_Å": {"Si1–H2": 1.73, "Si1–H3": 1.72, "Si1–H4": 1.49, "C5–C7": 1.45, "C7–C9": 1.46, "C9–C11": 1.4, "C5–C13": 1.41, "C11–C13": 1.41}, "bader_charge_e": -0.65, "bader_charges_e": {"Si1": 1.44, "C5": -0.18, "C7": -0.38, "C9": -0.15, "C11": -0.03, "C13": -0.03}, "work_function_eV": {"clean": 4.7, "with_it": 4.15}, "d_band_centre_of_the_bonded_atoms_when_clean_eV": -0.28, "largest_move_of_a_slab_atom_Å": 0.15, "wavenumbers_cm-1": "111i 75 93 128 146 196 208 225 313 493 549 553 593 649 684 687 773 789 814 816 846 892 960 976 982 1044 1056 1077 1087 1225 1298 1347 1390 1437 1507 1564 2143 3042 3065 3103 3118 3139", "structure_Å": "Si1 0.00 0.00 1.51; H2 -1.72 0.08 1.34; H3 1.69 0.32 1.38; H4 0.08 -0.75 2.79; C5 -0.15 2.02 2.92; H6 0.73 1.60 3.40; C7 -0.10 3.15 2.01; H8 0.76 3.83 2.00; C9 -1.47 3.66 1.95; H10 -1.73 4.64 1.54; C11 -2.29 2.83 2.71; H12 -3.37 2.92 2.82; C13 -1.48 1.84 3.32; H14 -1.85 1.03 3.96; Mo(s) -1.51 0.16 -0.46; Mo(s) 1.61 0.40 -0.45; Si(s) 0.10 -1.90 -0.05; Si(s) 0.05 2.42 0.04; Mo(s) -2.35 3.22 -0.54"}}, "run_times": ["a search for a fragment's poses with the learned potential PET-MAD (86 atoms): 1,007 s on 16 vCPUs (AMD EPYC).", "a search for a step's saddles with the learned potential PET-MAD (86 atoms): 954 s on 16 vCPUs (Intel Xeon).", "rev-vdW-DF2 search for a saddle and its ends in our DFT code, with the learned potential PET-MAD choosing the steps (86 atoms): 1,057 s on 16 vCPUs (Intel Xeon).", "rev-vdW-DF2 relaxation of a slab in our DFT code (72 atoms): 31 s on 16 vCPUs (AMD EPYC).", "rev-vdW-DF2 single point on a slab in our DFT code, with a search for lower electronic states, 3 runs (72 to 86 atoms): 15 to 401 s each on 16 vCPUs (AMD EPYC, Intel Xeon).", "r²SCAN+rVV10 single point on a slab in our DFT code, with a search for lower electronic states, 2 runs (72 to 86 atoms): 108 to 156 s each on 16 vCPUs (AMD EPYC).", "optB88-vdW single point on a slab in our DFT code, with a search for lower electronic states, 2 runs (72 to 86 atoms): 43 to 74 s each on 16 vCPUs (AMD EPYC).", "RPBE single point on a slab in our DFT code, with a search for lower electronic states, 2 runs (72 to 86 atoms): 35 to 74 s each on 16 vCPUs (AMD EPYC, Intel Xeon).", "searches for saddles and their ends with a learned potential, and not DFT (86 atoms): 25 s on one shared H100.", "rev-vdW-DF2 force constants of an adsorbate by finite differences in our DFT code, 3 runs (86 atoms): 315 to 527 s each on 16 vCPUs (AMD EPYC)."]}